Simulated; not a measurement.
{"formula": "RhSbS", "space_group": "Pmn2_1", "property": "spin–orbit splittings at the band edges", "method": {"name": "r²SCAN with spin–orbit coupling", "program": "dft", "known_error": "In our tests on 11 semiconductors with no atom heavier than tellurium, r²SCAN's split-off energies were typically 5% under the measured ones (in Carrier and Wei, arXiv:cond-mat/0403409), while its gaps are usually too narrow, and its spin splittings have had only one test against measurement (Sakano et al., arXiv:1205.3005)."}, "notes": ["The bands, and so the gap, were made self-consistent with spin–orbit coupling, with no atom moved.", "Coordinates of k are in the reciprocal axes of the conventional cell."], "caution": "Some of these results are doubtful; see the notes after them.", "structure": {"cell": {"a": 3.816, "b": 4.985, "c": 6.078}, "sites": [["Rh", "2a", 0, 0.2318, 0], ["Sb", "2a", 0, 0.457, 0.3788], ["S", "2a", 0, 0.0536, 0.628]], "relaxed_in": "r²SCAN", "starting_structure": "a calculated one from the Alexandria database"}, "values": {"r²SCAN_gap_without_the_coupling_eV": 0.08, "r²SCAN_gap_with_the_coupling_eV": 0.05, "valence_top_at": "near k = (0.01, 0.47, 0)", "conduction_bottom_at": "zone-boundary point k = (0.5, 0, 0.5)", "valence_spin_splitting_meV": 14, "valence_spin_splitting_coefficient_α_eV_Å": 0.4, "conduction_spin_splitting_meV": 0, "conduction_spin_splitting_coefficient_α_eV_Å": 0.08}, "ground_state": {"method": "r²SCAN", "program": "dft", "energy_above_hull_meV_per_atom": 24, "magnetic_order": "none"}, "notes_on_the_results": {"notes": ["r²SCAN's gap with the coupling, 0.05 eV, is well under HSE06's with spin–orbit coupling, 0.53, which can make the spin splittings many times too large.", "Without the coupling, neither edge is a threefold level that lies clear of the other bands, so no split-off energy is given.", "Spins at the valence edge: the band's two branches lie 14 meV apart. The edge lies 0.043 Å⁻¹ from the zone-boundary point k = (0, 0.5, 0), where time reversal makes them meet, and 4.6 meV higher than the band there. Near that point they part by 2αk, with a linear coefficient α of 0.40 eV Å along [1 0 0], 0.07 along [0 1 0], and next to nothing at right angles to both. The edge's offset is partly in a direction with less splitting, and parts the levels only as 0.018 Å⁻¹ would at the largest α. The spins keep mostly to one axis, along [0 1 0]. Their component along it makes up 97% of their squared length, with each direction of k weighted by its splitting squared. Rashba's pattern makes up 34% of the spins' squared length, with the same weights.", "Spins at the conduction edge: the band's two branches lie within 1 meV of each other. Near the zone-boundary point k = (0.5, 0, 0.5) they part by 2αk, with a linear coefficient α of 0.08 eV Å along [0 0 1] and next to nothing across it. The two branches carry next to no spin.", "The remaining notes are on the crystal's structure and ground state.", "The crystal lies 24 meV per atom above another structure of this formula, one from the Materials Project in space group P2_13.", "In r²SCAN, a gap as narrow as this crystal's is often half the real one, or less."]}, "run_times": {"this_property": ["r²SCAN+SOC single point with band energies (6 atoms, 120 k-points, with a search for the band edges over many further k-points): 9 s on 16 vCPUs (AMD EPYC)."]}}